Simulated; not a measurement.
{"formula": "Se2S", "space_group": "C2", "property": "electric field gradients and quadrupole couplings", "method": {"name": "r²SCAN+rVV10", "program": "dft", "known_error": "In our tests on 74 crystals, 83 quadrupole couplings of various elements lay typically 10% from the measured ones, and within 25% four times in five, though small ones can be far off."}, "notes": ["The gradients are for atoms at rest. Vzz is the tensor's principal value of largest size. A coupling is the size of eQVzz/h, for the isotope's tabulated quadrupole moment Q (Stone, IAEA, INDC(NDS)-0833, 2021).", "The remaining notes are on the crystal's structure and ground state.", "The gap in r²SCAN+rVV10 is typically 20 to 30% too narrow, by our tests."], "values": {"sites": {"Se": {"Vzz_1e21_V_per_m2": -59.0, "asymmetry": 0.36}, "S": {"Vzz_1e21_V_per_m2": -22.8, "asymmetry": 0.55, "Vzz_axis": "at 89° to its shortest bond (to Se)", "isotope": "33S", "quadrupole_coupling_size_MHz": 38.2, "highest_NQR_line_MHz": 20.0}}}, "structure": {"cell": {"a": 7.288, "b": 4.448, "c": 4.824, "beta": 90.69}, "sites": [["Se", "4c", 0.1148, 0, 0.3256], ["S", "2a", 0, 0.6933, 0]], "relaxed_in": "r²SCAN+rVV10", "starting_structure": "a calculated one from the Alexandria database"}, "ground_state": {"method": "r²SCAN+rVV10", "program": "dft", "energy_above_hull_meV_per_atom": 35, "magnetic_order": "none"}, "notes_on_the_results": {"notes": ["By Löwdin's projections, S's p orbital along the axis of Vzz holds 1.80 electrons, and the two across it 1.20 each on average. These counts move charge from anions to cations, so they compare only between sites with like neighbours, and to about 0.03 electron. In our tests such counts followed large changes of a gradient, but not always those of about 10%."]}, "run_times": {"this_property": ["r²SCAN+rVV10 single point with electric field gradients (3 atoms, 486 k-points): 7 s on 4 vCPUs (AMD EPYC).", "r²SCAN+rVV10 single point (3 atoms, 486 k-points): 10 s on 4 vCPUs (AMD EPYC).", "Together these used 68 vCPU-seconds."]}}